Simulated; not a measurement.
{"formula": "CaInF5", "space_group": "Immm", "property": "refractive index and optical absorption", "method": {"name": "r²SCAN by independent particles, moved to HSE06's gap, without excitons, local fields, phonons or spin–orbit coupling", "program": "dft", "known_error": "In our tests on 54 crystals with direct gaps over 1.2 eV, it missed the refractive index measured below the gap by 3% on average, while Abbe numbers were about a quarter too high, and absorption near the edge was often only half the measured."}, "notes": ["The onsets rest on HSE06's gap, which is too narrow in such halides, and leave out excitons, which lower a real edge and so take back part of that error. In our tests on five, that gap lay from 1.5 eV under the measured edge of absorption to 0.3 above it.", "The remaining notes are on the crystal's structure and ground state.", "The gap of a halide in r²SCAN is typically 25 to 35% too narrow, by our tests."], "values": {"refractive_index_at_long_wavelengths": 1.4, "electronic_permittivity": 1.97, "refractive_index_at_589_nm": 1.41, "refractive_index_at_589_nm_by_polarisation": {"along a": 1.41, "along b": 1.4, "along c": 1.42}, "birefringence_at_long_wavelengths": 0.017, "birefringence_at_589_nm": 0.017, "abbe_number": 86, "onset_of_direct_absorption_at_1_per_μm_eV": 7.79, "onset_above_band_gap_eV": 0.43, "onset_of_direct_absorption_at_10_per_μm_eV": 8.42, "direct_absorption_at_589_nm_per_μm": 0, "efficiency_of_an_ideal_solar_cell_0.5_μm_thick_by_direct_absorption_percent": 0.0}, "structure": {"cell": {"a": 4.086, "b": 6.771, "c": 8.443}, "sites": [["Ca", "2a", 0, 0, 0], ["In", "2c", 0.5, 0.5, 0], ["F", "2d", 0.5, 0, 0.5], ["F", "4h", 0, 0.3082, 0.5], ["F", "4i", 0, 0, 0.2575]], "relaxed_in": "r²SCAN", "starting_structure": "a calculated one from the Alexandria database"}, "ground_state": {"method": "r²SCAN", "program": "dft", "energy_above_hull_meV_per_atom": 65, "magnetic_order": "none"}, "notes_on_the_results": {"notes": ["Every transition is moved up by 1.43 eV, which makes the least direct gap 7.50 eV, as in HSE06. The band gap in HSE06 is 7.36 eV, and without phonons nothing is absorbed between the two.", "The transition across r²SCAN's least direct gap, at Γ, is forbidden or nearly so: its Kane energy 2|p|²/m is under 0.01 eV. The first transition at that point whose mean Kane energy is 1 eV or more lies 0.27 eV higher.", "Some polarisation reaches 1 per μm at 7.75 eV, and at 8.07 eV all of them do, a spread of 0.32 eV. By axis, it is first reached at 7.81 eV along a, 7.75 eV along b and 8.07 eV along c.", "Up to 14 eV, the mean ε₂, smoothed by 0.1 eV, has peaks of 1.1 at 10.0 eV, 2.2 at 12.0 eV and 1.8 at 13.0 eV.", "The remaining notes are on the crystal's structure and ground state.", "Another structure of this formula, one built by analogy in space group P2_1/c, lies 33 meV per atom below the crystal."]}, "run_times": {"this_property": ["HSE06 single point with band energies (7 atoms, 45 k-points, bands at 6 k-points): 8 s on 16 vCPUs (AMD EPYC).", "r²SCAN single point with independent-particle optics (7 atoms, 144 k-points, 61 bands, k·p interpolation between the k-points): 27 s on 4 vCPUs (AMD EPYC).", "r²SCAN single point with independent-particle optics (7 atoms, 144 k-points, 1 k-point for the optics, 22 empty bands): 8 s on 4 vCPUs (AMD EPYC).", "Together these used 4.5 vCPU-minutes."]}}